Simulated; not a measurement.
{"formula": "C3H4N2OS", "space_group": "P2_1/c", "property": "Bader charges", "method": {"name": "r²SCAN+rVV10, with Bader's analysis of the density", "program": "our DFT code", "known_error": "In our tests on over 100 crystals, our DFT code's and VASP's mean charges of an element differed by 0.01 e in the median, and by about 0.3 e at most, in perchlorates, where our DFT code's match a calculation with all the electrons."}, "notes": ["Sites are numbered by element in the order of the structure's list, and are given only where an element's atoms differ by 0.05 e or more.", "A Bader charge is not an oxidation state: in a salt it's usually smaller, and in an alloy it also counts how the atoms share the space.", "Our own script averages the atoms' charges, and gives any maximum of the density on a bond between two like atoms of a non-metal or metalloid to those atoms.", "The remaining notes are on the crystal's structure and ground state.", "In a crystal of molecules, the gap in r²SCAN+rVV10 was typically 35 to 45% narrower than by G₀W₀ in our tests."], "caution": "The crystal's structure or ground state is in some doubt; see the notes after the results.", "values": {"mean_charges_e": {"C": 0.82, "H": 0.31, "O": -1.25, "N": -1.33, "S": 0.2}, "charges_of_unlike_sites_e": {"C1": -0.16, "C2": 1.11, "C3": 1.51, "H1": 0.09, "H2": 0.51, "H3": 0.14, "H4": 0.51, "N1": -1.3, "N2": -1.36}, "mean_basin_volumes_Å3": {"C": 6.8, "H": 3.9, "O": 16.9, "N": 16.7, "S": 24.2}}, "structure": {"cell": {"a": 3.846, "b": 8.927, "c": 13.296, "beta": 103.2}, "sites": [["C", "4e", 0.0546, 0.1514, 0.2146], ["C", "4e", 0.1394, 0.7875, 0.4531], ["C", "4e", 0.2003, 0.1923, 0.7059], ["H", "4e", 0.0953, 0.6497, 0.2251], ["H", "4e", 0.2216, 0.5662, 0.0727], ["H", "4e", 0.2692, 0.0685, 0.2331], ["H", "4e", 0.4193, 0.7455, 0.1017], ["O", "4e", 0.4162, 0.136, 0.7795], ["N", "4e", 0.0763, 0.1235, 0.6139], ["N", "4e", 0.2823, 0.671, 0.0486], ["S", "4e", 0.2312, 0.6103, 0.4088]], "relaxed_in": "r²SCAN+rVV10", "starting_structure": "a measured one from the Crystallography Open Database"}, "ground_state": {"method": "r²SCAN+rVV10", "program": "our DFT code", "energy_above_hull_meV_per_atom": 129, "magnetic_order": "none"}, "notes_on_the_results": {"notes": ["The remaining notes are on the crystal's structure and ground state.", "Another structure of this formula, a measured one (COD 1551803) in space group P-1, made of separate C₃H₄ON₂S molecules whose atoms are bonded differently, lies 8 meV per atom below the crystal."]}, "run_times": {"this_property": ["Our DFT code, r²SCAN+rVV10 single point with Bader charges (44 atoms, 84 k-points): 24 s on 16 vCPUs (Intel Xeon)."]}}